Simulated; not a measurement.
{"formula": "InNb(PO4)2(SO4)", "space_group": "Cc", "property": "Bader charges", "method": {"name": "r²SCAN, with Bader's analysis of the density", "program": "our DFT code", "known_error": "In our tests on over 100 crystals, our DFT code's and VASP's mean charges of an element differed by 0.01 e in the median, and by about 0.3 e at most, in perchlorates, where our DFT code's match a calculation with all the electrons."}, "notes": ["Sites are numbered by element in the order of the structure's list, and are given only where an element's atoms differ by 0.05 e or more.", "A Bader charge is not an oxidation state: in a salt it's usually smaller, and in an alloy it also counts how the atoms share the space.", "Our own script averages the atoms' charges, and gives any maximum of the density on a bond between two like atoms of a non-metal or metalloid to those atoms.", "The remaining notes are on the crystal's structure and ground state.", "In a wide-gap oxide of Ti, V, Nb, Ta, Mo or W, the gap in r²SCAN is typically 0 to 15% below the measured edge of absorption, by our tests."], "caution": "The crystal's structure or ground state is in some doubt; see the notes after the results.", "values": {"mean_charges_e": {"In": 2.19, "Nb": 3.0, "P": 3.91, "S": 4.15, "O": -1.43}, "charges_of_unlike_sites_e": {"O1": -1.51, "O2": -1.51, "O3": -1.41, "O4": -1.4, "O5": -1.39, "O6": -1.37, "O7": -1.39, "O8": -1.38, "O9": -1.4, "O10": -1.39, "O11": -1.5, "O12": -1.51}, "mean_basin_volumes_Å3": {"In": 11.3, "Nb": 9.1, "P": 2.8, "S": 3.4, "O": 16.5}}, "structure": {"cell": {"a": 14.676, "b": 8.518, "c": 9.393, "beta": 121.67}, "sites": [["In", "4a", 0.0067, 0.2468, 0.0164], ["Nb", "4a", 0.2063, 0.2594, 0.6153], ["P", "4a", 0.1075, 0.4661, 0.8146], ["P", "4a", 0.4629, 0.3919, 0.8121], ["S", "4a", 0.2503, 0.0977, 0.3179], ["O", "4a", 0.0243, 0.4349, 0.1754], ["O", "4a", 0.064, 0.3407, 0.8734], ["O", "4a", 0.0564, 0.1983, 0.4653], ["O", "4a", 0.1788, 0.2072, 0.1877], ["O", "4a", 0.1889, 0.4281, 0.4663], ["O", "4a", 0.1781, 0.3858, 0.754], ["O", "4a", 0.2403, 0.1092, 0.4673], ["O", "4a", 0.2203, 0.0671, 0.7561], ["O", "4a", 0.3595, 0.1236, 0.3604], ["O", "4a", 0.3591, 0.2917, 0.7541], ["O", "4a", 0.4462, 0.4487, 0.3613], ["O", "4a", 0.4841, 0.3996, 0.6724]], "relaxed_in": "r²SCAN", "starting_structure": "a calculated one from the Materials Project"}, "ground_state": {"method": "r²SCAN", "program": "our DFT code", "energy_above_hull_meV_per_atom": 35, "magnetic_order": "none"}, "notes_on_the_results": {"notes": ["The basins leave out 9% of the cell, where the density is under 0.001 electrons per bohr³.", "The remaining notes are on the crystal's structure and ground state.", "The crystal's relaxation moved far from the starting structure."]}, "run_times": {"this_property": ["Our DFT code, r²SCAN single point with Bader charges (34 atoms, 84 k-points): 35 s on 16 vCPUs (AMD EPYC)."]}}